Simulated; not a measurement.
{"formula": "TiGe2O6", "space_group": "C2/c", "property": "elastic stiffness", "method": {"name": "r²SCAN, from the stresses under strains of about 1% with the atoms relaxed, at 0 K", "program": "dft", "known_error": "In our tests of r²SCAN on semiconductors and insulators without moments, the bulk modulus was typically 6% from the measured one (167 crystals), and the shear modulus 4%, mostly too high (57)."}, "notes": ["The constants are the independent ones, in Voigt's notation, with x along a and y in the plane of a and b.", "The first three moduli are a polycrystal's, as Hill's means of Reuss's and Voigt's bounds, and they give the sound speeds and the Debye temperature. The hydrostatic bulk modulus is a single crystal's, in the limit of zero pressure. The minimum conductivity is Cahill's estimate of what vibrations alone would carry in the same solid fully disordered, at high temperature, and isn't the crystal's.", "An elastically stable crystal can still have unstable vibrations.", "The remaining notes are on the crystal's structure and ground state.", "In a wide-gap oxide of Ti, V, Nb, Ta, Mo or W, the gap in r²SCAN is typically 0 to 15% below the measured edge of absorption, by our tests."], "values": {"bulk_modulus_GPa": 95.5, "shear_modulus_GPa": 54.3, "young_modulus_GPa": 137, "poisson_ratio": 0.26, "elastically_stable": true, "elastic_constants_GPa": {"C11": 165, "C12": 64.8, "C13": 61.8, "C22": 156, "C23": 59.1, "C33": 169, "C44": 50.8, "C55": 57.9, "C66": 65.5, "C15": 13.6, "C25": -4.1, "C35": -1.6, "C46": -4.2}, "density_g_per_cm3": 4.15, "hydrostatic_bulk_modulus_GPa": 95.4, "bulk_modulus_bounds_GPa": [95.4, 95.6], "shear_modulus_bounds_GPa": [53.5, 55.1], "universal_anisotropy_index": 0.14, "bulk_over_shear_modulus": 1.76, "young_moduli_along_x_y_z_GPa": [124, 121, 136], "linear_compressibilities_along_x_y_z_per_TPa": [3.38, 3.72, 3.39], "longitudinal_sound_speed_km_per_s": 6.36, "transverse_sound_speed_km_per_s": 3.62, "mean_sound_speed_km_per_s": 4.02, "debye_temperature_K": 511, "minimum_lattice_thermal_conductivity_W_per_m_K": 1.4}, "structure": {"cell": {"a": 9.968, "b": 8.89, "c": 5.554, "beta": 109.84}, "sites": [["Ti", "4e", 0, 0.1019, 0.25], ["Ge", "8f", 0.2049, 0.4139, 0.2571], ["O", "8f", 0.1075, 0.0681, 0.6252], ["O", "8f", 0.1346, 0.4768, 0.9442], ["O", "8f", 0.1418, 0.23, 0.2448]], "relaxed_in": "r²SCAN", "starting_structure": "a calculated one from the Alexandria database"}, "ground_state": {"method": "r²SCAN", "program": "dft", "energy_above_hull_meV_per_atom": 51, "magnetic_order": "none"}, "run_times": {"this_property": ["r²SCAN relaxation in a fixed cell for the elastic constants, 9 runs (18 atoms, 90 k-points): from 7 s (1 step) to 20 s (6 steps) on 16 vCPUs (AMD EPYC), summing to 2.0 min."]}}